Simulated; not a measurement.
{"formula": "AsSeI", "space_group": "P2_1/c", "property": "relaxed structure and ground state", "method": {"name": "PBE0", "program": "dft", "in_general": "The crystal is relaxed with density functional theory in a plane-wave PAW code, using PBE0, a hybrid functional with a quarter of exact exchange, with spin. DFT starts from a learned potential's guess (PET-MAD or PET-OMat) where that lies near the starting structure, and from the starting structure too where the guess goes far. A few collinear magnetic orders are tried wherever a moment survives, and the relaxation keeps the starting symmetry unless such an order lowers it. All this is at 0 K, for perfectly ordered crystals, without zero-point energy, spin–orbit coupling, a Hubbard U or long-range dispersion forces. Here r²SCAN relaxes each crystal first and searches its magnetic orders. PBE0 then relaxes it again on a coarser k-mesh, and its energy is corrected to the usual mesh by the change that r²SCAN shows between the two. In HSE06, where we tested it, that leaves an error of about 2 meV per atom in an insulator, and up to 20 in a metal. Where both functionals give a crystal no moments and a gap of over 0.15 eV, and r²SCAN shows that the coarser mesh displaces its structure, that is corrected in the same way.", "caveats": ["Here k is in the reciprocal axes of the conventional cell. PBE0 is meant for wide gaps. In our tests, those that it put under 5 eV were 0.5 eV too wide on average, though ZnO's and AgCl's were a little too narrow.", "Spin–orbit coupling, which is left out, may narrow this gap. In our tests on 207 iodides, pooled over methods from PBE and r²SCAN to hybrids and G₀W₀, it took 0.2 eV off the gap in the median, and up to 0.5."]}, "values": {"volume_Å3_per_atom": 35.9, "density_g_per_cm3": 4.33, "formation_energy_eV_per_atom": -0.181, "band_gap_eV": 3.27, "least_direct_gap_eV": 3.31, "magnetic_order": "none"}, "structure": {"cell": {"a": 9.862, "b": 4.385, "c": 14.21, "beta": 135.49}, "sites": [["As", "4e", 0.2093, 0.2328, 0.3618], ["Se", "4e", 0.0787, 0.6196, 0.193], ["I", "4e", 0.3649, -0.0566, 0.0754]], "relaxed_in": "PBE0", "starting_structure": "a measured one from the Crystallography Open Database", "before_relaxation": {"space_group": "P2_1/c", "cell": {"a": 8.839, "b": 4.189, "c": 12.729, "beta": 129.99}, "sites": [["As", "4e", 0.2187, 0.1378, 0.3608], ["Se", "4e", 0.0844, 0.5389, 0.1814], ["I", "4e", 0.3577, 0.0106, 0.0819]]}}, "measured": ["Measured at an unlisted temperature: a = 8.839 Å, b = 4.189 Å, c = 12.729 Å and β = 129.99° (Doklady Akademii Nauk SSSR 251, 1396, 1980; COD 1530126). The relaxed volume is 19.3% larger. In the measured cell, the relaxed fractional coordinates put the farthest atom 0.41 Å from its measured place."], "notes_on_the_results": {"notes": ["Relaxed AsSeI: space group P2_1/c, 12 atoms in the primitive cell, 35.90 Å³ per atom, 4.33 g/cm³", "Neighbours: As has 2 Se at 2.40 and 2.43 Å and 1 I at 2.63 Å [AsSe₂I trigonal pyramid]. Se has 2 As at 2.40 and 2.43 Å (98° apart). I has 1 As at 2.63 Å.", "The strongest bonds, judged by their lengths, form chains, and the shortest contact between those is As–I at 3.73 Å.", "Formation energy: −0.181 eV per atom, from grey As (space group R-3m), trigonal Se (space group P3_121) and solid I₂ (space group Cmce).", "Magnetism: no moments.", "r²SCAN had relaxed the crystal to 32.82 Å³ per atom.", "Band gap (PBE0): 3.27 eV, indirect, from a point near k = (0.07, 0, 0.09) to the zone-boundary point k = (0.5, 0, −1). The least direct gap is 3.31 eV, at the zone-boundary point k = (0.5, 0, −1). Spin–orbit coupling, which is left out, may narrow this gap. In our tests on 207 iodides, pooled over methods from PBE and r²SCAN to hybrids and G₀W₀, it took 0.2 eV off the gap in the median, and up to 0.5. On this structure r²SCAN's gap is 2.04 eV, and its least direct gap is 2.07 eV. Here k is in the reciprocal axes of the conventional cell. PBE0 is meant for wide gaps. In our tests, those that it put under 5 eV were 0.5 eV too wide on average, though ZnO's and AgCl's were a little too narrow."]}, "run_times": {"this_calculation": ["r²SCAN single point, 3 runs (12 atoms): from 7 s (12 k-points) to 56 s (24 k-points, spin-polarised) on 4 vCPUs, summing to 80 s.", "r²SCAN relaxation (12 atoms, 24 k-points, 14 steps): 3.1 min on 4 vCPUs (Intel Xeon).", "r²SCAN relaxation (12 atoms, 108 k-points, 2 steps): 13 s on 16 vCPUs (AMD EPYC).", "PBE0 relaxation, 2 runs (12 atoms, 12 k-points): 97 s (2 steps) and 18 min (9 steps) on 16 vCPUs.", "r²SCAN single point with band energies, 2 runs (12 atoms, 24 k-points): 9 s (bands at 39 k-points) and 10 s (bands at 77 k-points) on 16 vCPUs (AMD EPYC).", "r²SCAN single point with band energies (12 atoms, 24 k-points, bands at 32 k-points): 17 s on 4 vCPUs (AMD EPYC).", "PBE0 single point with band energies (12 atoms, 30 k-points, bands at 4 k-points): 4.4 min on 16 vCPUs (AMD EPYC).", "Together these used 6.7 vCPU-hours."]}}